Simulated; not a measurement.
{"formula": "HfFe2Al10", "space_group": "Cmcm", "property": "magnetic ground state among collinear orders", "method": {"name": "r²SCAN", "program": "dft", "known_error": "On metals of V to Ni other than oxides and halides in our tests, it told rightly whether a magnet has a net moment or is an antiferromagnet in 82 of 96, made strong magnets' net moments 14% too large on average, and gave moments to 13 of 22 that have no magnetic order. Its competing phases and elements may have used any of our builds. Put on one zero, their energies agreed within 0.13 meV per atom in nine of ten, but about one magnetic run in fifty ended in another state."}, "notes": ["The values leave out spin–orbit coupling.", "r²SCAN puts the magnetic metals Cr, Fe and Co too low in energy beside many of their compounds, so one that has been made can seem unstable, most of all where that element is among its competing phases."], "values": {"magnetic_order": "none", "kind_of_order_is_decided_in_this_method": true, "net_moment_μB_per_formula_unit": 0.0}, "structure": {"cell": {"a": 8.74, "b": 9.948, "c": 8.79}, "sites": [["Hf", "4c", 0, 0.1318, 0.25], ["Fe", "8d", 0.25, 0.25, 0], ["Al", "8e", 0.2262, 0, 0], ["Al", "8f", 0, 0.1488, 0.5956], ["Al", "8f", 0, 0.3715, 0.0459], ["Al", "8g", 0.1526, 0.6304, 0.25], ["Al", "8g", 0.2225, 0.3606, 0.25]], "relaxed_in": "r²SCAN", "starting_structure": "a calculated one from the Alexandria database"}, "ground_state": {"method": "r²SCAN", "program": "dft", "energy_above_hull_meV_per_atom": 38}, "notes_on_the_results": {"notes": ["No lower state came from starting with parallel or opposed spins."]}}